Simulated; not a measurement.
{"formula": "BaCeCuSe3", "space_group": "Cmcm", "property": "magnetic ground state among collinear orders", "method": {"name": "r²SCAN+rVV10", "program": "dft", "known_error": "On compounds of Ce, Yb and the actinides in our tests, it told rightly whether a magnet has a net moment or is an antiferromagnet in 29 of 41, and gave moments to 30 of 43 that have no magnetic order. Its competing phases and elements may have used any of our builds. Put on one zero, their energies agreed within 0.13 meV per atom in nine of ten, but about one magnetic run in fifty ended in another state."}, "notes": ["The moments are spins alone, and a site's is that within a sphere whose radius is about 0.4 of its atom's shortest bond.", "r²SCAN leaves the 4f electron of trivalent Ce at the Fermi level, which can make an insulator a metal. A partly filled 4f shell has several states in r²SCAN, and a calculation can end in one that is up to 0.1 eV per atom above the lowest.", "Beside the open 4f shell of trivalent Ce, Eu or Yb, the gap in r²SCAN+rVV10 usually opens at the 4f levels, and was 4 to 8 times too narrow in our tests on five oxides.", "The moment on Ce is the spin alone, without the orbital moment, which opposes the spin and is usually larger."], "structure": {"cell": {"a": 4.252, "b": 13.88, "c": 11.006}, "sites": [["Ba", "4c", 0, 0.2547, 0.25], ["Ce", "4a", 0, 0, 0], ["Cu", "4c", 0, 0.5335, 0.25], ["Se", "4c", 0, 0.932, 0.25], ["Se", "8f", 0, 0.3615, 0.5706]], "relaxed_in": "r²SCAN+rVV10", "starting_structure": "a calculated one from the Open Quantum Materials Database"}, "values": {"magnetic_order": "antiferromagnetic", "kind_of_order_is_decided_in_this_method": false, "net_moment_μB_per_formula_unit": 0.0, "site_moments_μB": {"Ce": [1.01, -1.01]}, "list_of_orders": null}, "ground_state": {"method": "r²SCAN+rVV10", "program": "dft", "energy_above_hull_meV_per_atom": 0}, "notes_on_the_results": {"notes": ["The magnetic order is undecided, since the states that were compared may fill their orbitals differently. The values are for the one that ends lowest. Spins are opposed in all of the Ce–Ce pairs at 4.25 Å and in all at 5.50 Å. The spins form alternating (112) layers, 3.3 Å apart. The pairs that Se bridges at over 140° are Ce–Se–Ce at 5.50 Å (142°), all opposed.", "This is the lowest state found from ten collinear starts. Another order may be as low or lower, so the one that is given isn't established.", "The order is in doubt.", "Two rougher runs on one structure, from the same starting spins, ended 29 meV per atom apart, probably in different states of the electrons, so the differences between the crystal's magnetic orders are in doubt."]}}